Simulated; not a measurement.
{"formula": "Be3Al2Si6O18", "space_group": "P6/mcc", "property": "electronic permittivity and Born charges", "method": {"name": "HSE06 perturbation theory, with the ions held, on the structure from r²SCAN", "program": "dft", "known_error": "In our tests of HSE06 on 19 crystals without moments, the electronic permittivity was typically 2% from the measured one, and at worst 35% too low."}, "notes": ["The indices and the reflectance, at normal incidence, hold well below the gap and above the vibrations, and the polarisability is by Clausius and Mossotti's relation. A single permittivity is a mean over directions, and the single index and the reflectance follow from the mean electronic permittivity. The principal indices are listed lowest first, and the birefringence is their spread.", "Tensors have x along a and y in the plane of a and b, and a Born tensor is that of the atom at its site's listed position, with a row for each direction of the field. An element's sites are numbered in the structure's order.", "The structure's stability wasn't tested in HSE06.", "The remaining notes are on the crystal's structure and ground state.", "The gap in r²SCAN is typically 20 to 30% too narrow, by our tests."], "values": {"electronic_permittivity": 2.39, "refractive_index": 1.55, "principal_refractive_indices": [1.544, 1.547, 1.547], "birefringence": 0.003, "reflectance_below_the_gap": 0.046, "electronic_polarisability_Å3_per_formula_unit": 25.6, "electronic_permittivity_tensor": [[2.39, 0, 0], [0, 2.39, 0], [0, 0, 2.38]], "born_charges_e": [{"site": "Be", "mean": 1.89, "tensor": [[1.3, 0, 0], [0, 2.23, 0], [0, 0, 2.14]]}, {"site": "Al", "mean": 3.04, "tensor": [[3.06, 0, 0], [0, 3.06, 0], [0, 0, 3.01]]}, {"site": "Si", "mean": 3.38, "tensor": [[3.93, 0.16, 0], [0.16, 3.08, 0], [0, 0, 3.13]]}, {"site": "O1", "mean": -1.79, "tensor": [[-2.21, -1.07, 0], [-1.1, -2.1, 0], [0, 0, -1.06]]}, {"site": "O2", "mean": -1.77, "tensor": [[-1.75, -0.18, 0.19], [-0.13, -1.51, -0.51], [0.21, -0.55, -2.07]]}]}, "measured": ["The measured refractive index is 1.563, for light polarised in the basal plane, for sodium light, by refractometry, on a single crystal (Flanigen et al., American Mineralogist, 1967).", "The measured birefringence is 0.003, for sodium light, by refractometry, on a single crystal (Flanigen et al., American Mineralogist, 1967).", "An index that is measured with visible or near-infrared light lies above its long-wavelength limit, and the more so the nearer the light is to the gap.", "Measured: refractive index 1.582 (beryl, at 589 nm, single value for birefringent mineral).", "Measured: refractive index 1.57 (beryl, mean of principal indices).", "Measured: refractive index 1.58 (beryl, at 589.3 nm, emerald).", "Measured: size of the birefringence 0.006 (beryl, at 589 nm, uniaxial negative)."], "structure": {"cell": {"a": 9.215, "c": 9.212}, "sites": [["Be", "6f", 0.5, 0, 0.25], ["Al", "4c", "1/3", "2/3", 0.25], ["Si", "12l", 0.1157, 0.3881, 0], ["O", "12l", 0.0738, 0.7633, 0], ["O", "24m", 0.1453, 0.4991, 0.1454]], "relaxed_in": "r²SCAN", "starting_structure": "a measured one from the Crystallography Open Database"}, "ground_state": {"method": "r²SCAN", "program": "dft", "energy_above_hull_meV_per_atom": 0, "magnetic_order": "none"}, "run_times": {"this_property": ["HSE06 single point (58 atoms, 2×2×2 k-mesh): 34 s on 16 vCPUs (Intel Xeon).", "HSE06 DFPT permittivity and Born charges with their ground state (58 atoms, 2×2×2 k-mesh, further k-points of its own for the field's response): 80 s on 32 vCPUs (Intel Xeon).", "Together these used 52 vCPU-minutes."]}}